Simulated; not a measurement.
{"material": "amorphous In₄₃Sn₃₂Al₂₅ oxide", "nominal_atomic_percent": {"Al": 9.4, "In": 16.17, "O": 62.41, "Sn": 12.03}, "how_its_cells_were_made": "The learned potential PET-MAD-S 1.6 cooled 6 melts of about 102 atoms (starting temperature 3700 K) at 80 to 82 K/ps, with its pressure corrected to DFT's, to 45% of their starting temperature, and then to 300 K in a few ps. VASP, in r²SCAN+rVV10 without spin, then relaxed each glass's atoms and volume at 0 K. Springs kept the hot anions from pairing. So fast a quench leaves more disorder than a real glass has, and the composition may really crystallise or unmix.", "cell": "Number 4 of 6. One cell's values scatter about the glass's.", "atoms_in_the_cell": {"Al": 9, "In": 17, "O": 65, "Sn": 13}, "structure": {"method": "A learned potential's quench, last relaxed in r²SCAN+rVV10 by our DFT code.", "cubic_cell_side_angstrom": 10.955, "positions_angstrom": {"Al": [[3.76, 3.73, 6.39], [9.55, 3.38, 1.98], [2.48, 2.24, 1.65], [6.43, 4.5, 9.18], [2.78, 1.25, 9.67], [8.54, 0.99, 0.16], [4.99, 8.1, 10.49], [0.59, 2.73, 4.58], [3.77, 6.54, 5.54]], "In": [[8.96, 5.66, 4.18], [7.7, 6.33, 0.89], [2.6, 7.87, 1.65], [10.11, 8.18, 2.46], [5.25, 5.38, 3.15], [5.05, 1.78, 3.84], [9.26, 0.03, 3.33], [6.3, 3.07, 1.11], [0.26, 10.85, 0.09], [5.32, 1.83, 8.36], [8.12, 9.07, 9.58], [3.3, 6.59, 8.64], [9.36, 7.88, 6.63], [1.24, 8.21, 4.88], [6.38, 5.34, 6.3], [0.93, 5.11, 6.26], [2.34, 1.25, 6.48]], "O": [[1.89, 3.14, 3.14], [1.83, 2.3, 10.74], [1.48, 7.79, 8.9], [6.75, 1.34, 4.97], [7.24, 10.87, 10.48], [5.92, 9.54, 5.42], [6.71, 7.9, 10.58], [10.2, 7.35, 4.46], [9.27, 7.78, 0.61], [6.22, 1.05, 1.98], [9.72, 2.28, 3.47], [7.6, 4.79, 7.84], [10.71, 5.71, 10.18], [8.1, 9.41, 7.47], [5.97, 3.46, 3.13], [2.98, 8.05, 6.13], [7.89, 5.04, 10.23], [10.29, 2.7, 6.09], [0.21, 8.91, 6.56], [4.82, 7.24, 4.08], [4.11, 2.07, 5.66], [1.88, 3.32, 5.89], [2.62, 9.03, 3.4], [10.52, 3.6, 8.75], [3.5, 0.95, 2.63], [8.91, 4.98, 2.22], [5.66, 10.87, 7.6], [2.89, 10.32, 7.18], [1.2, 1.0, 4.71], [5.1, 6.99, 6.8], [3.24, 5.65, 2.16], [8.12, 9.18, 3.29], [2.06, 6.19, 4.66], [8.04, 1.69, 7.34], [3.18, 2.14, 8.23], [0.78, 6.75, 2.12], [4.41, 0.86, 10.19], [7.8, 4.23, 5.11], [9.21, 7.38, 8.81], [0.89, 8.84, 0.76], [1.17, 0.91, 1.68], [9.01, 0.29, 5.35], [4.53, 4.89, 5.15], [3.93, 3.17, 1.05], [1.91, 10.69, 9.76], [10.15, 5.85, 6.95], [4.37, 8.49, 8.89], [5.28, 3.76, 7.46], [4.59, 9.22, 0.88], [0.58, 0.66, 7.61], [9.78, 1.21, 9.87], [7.14, 6.62, 2.94], [10.37, 9.54, 9.5], [7.7, 6.99, 5.56], [2.38, 4.97, 9.97], [2.9, 5.37, 7.03], [8.38, 2.53, 0.97], [5.01, 5.53, 9.51], [0.08, 9.77, 3.48], [10.93, 4.5, 4.3], [3.63, 7.07, 0.03], [9.42, 10.9, 1.26], [0.2, 3.8, 1.31], [6.24, 2.91, 9.93], [5.82, 5.21, 1.08]], "Sn": [[1.43, 5.1, 2.97], [4.54, 9.1, 6.98], [3.96, 5.02, 0.26], [1.83, 10.84, 3.21], [9.26, 5.35, 8.76], [1.17, 9.69, 8.14], [8.47, 2.39, 5.26], [7.26, 10.86, 6.37], [0.75, 3.95, 10.37], [6.66, 8.12, 4.18], [10.9, 7.7, 10.27], [5.48, 10.91, 0.58], [9.97, 1.79, 7.95]]}}, "density": {"method": "The volume that VASP's r²SCAN+rVV10 gave after the learned potential's quench.", "known_error": "It was 4% from the measured density (root mean square) in 45 oxide glasses and dense films.", "g_per_cm3": 6.04}, "thermal_conductivity": {"method": "Calculated by the harmonic theory of Allen and Feldman, in r²SCAN+rVV10 without spin, by our plane-wave PAW DFT code. That relaxed the cell's atoms again at its volume, to 0.003 eV/Å, and found its force constants by perturbation theory, at 500 eV and Γ. They were interpolated to 4×4×4 wavevectors, with the long-ranged forces of the Born charges. A mode's diffusivity sums its couplings to the others by the heat flux, and we gave that sum's delta function a Gaussian's standard deviation of 1.1 meV, which is four spacings of the lower half of the modes. The modes have Bose–Einstein statistics, and the structure is frozen at every temperature. Anharmonicity, the long free paths of sound waves, any electrons' heat and a film's interfaces are left out.", "known_error": "It usually reads low, and it failed its check on films. For about 55 bulk oxide glasses at room temperature, it gave a median 0.8 of the measured value, and 0.65 to 1.1 for eight in ten. About a quarter of those were measured as diffusivities, which we multiplied by our own heat capacities. For 19 oxide and nitride films the median was 0.8 too, but that range was 0.5 to 1.6, and it predicted the changes between one laboratory's films no better than assuming none. In–Zn and In–Ga–Zn oxides read 0.45 to 0.75, and no oxide of Hf or Zr could be checked. Other temperatures are nearly unchecked, and the cold values can be much lower still, as Si₃N₄'s was at 100 K.", "at_300_k_w_per_m_k": 0.774, "along_x_y_and_z_at_300_k_w_per_m_k": [0.762, 0.817, 0.742], "by_temperature_w_per_m_k": {"100 K": 0.41, "150 K": 0.551, "200 K": 0.652, "250 K": 0.723, "300 K": 0.774, "400 K": 0.836, "500 K": 0.871, "600 K": 0.892}}, "dielectric_response": {"method": "Perturbation theory in r²SCAN+rVV10 by our DFT code, on a shifted 2×2×2 mesh, with the ions' part from the harmonic modes at Γ. One soft mode can dominate that part in a cell.", "known_error": "These weren't themselves checked against measurements. In 356 oxide cells both constants were a median 2% above those of a method in VASP, whose static constant erred by about 25% against measured oxides. That one was 1.6 to 1.8 times too high for five of nine films with much La or Zr, and only 0.4 to 0.6 of the four highest measured constants, those of Nb₂O₅, SrTa₂O₆, LaLuO₃ and a bismuth borate.", "electronic_dielectric_constant": 3.99, "static_dielectric_constant": 12.7, "mean_born_charges_e": {"Al": 2.91, "In": 3.32, "O": -2.05, "Sn": 3.91}}, "run_times": ["r²SCAN+rVV10 relaxation, perturbation theory with a field and Allen–Feldman sums in our DFT code (104 atoms): 567 s on 16 vCPUs (AMD EPYC)."]}